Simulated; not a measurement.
{"formula": "Cs4PoSe", "space_group": "P4/mmm", "property": "electric field gradients and quadrupole couplings", "method": {"name": "r²SCAN+rVV10", "program": "dft", "known_error": "In our tests on 74 crystals, 83 quadrupole couplings of various elements lay typically 10% from the measured ones, and within 25% four times in five, though small ones can be far off."}, "notes": ["The gradients are for atoms at rest. Vzz is the tensor's principal value of largest size. A coupling is the size of eQVzz/h, for the isotope's tabulated quadrupole moment Q (Stone, IAEA, INDC(NDS)-0833, 2021).", "Spin–orbit coupling is left out, which can move the gradients at and beside Po. In our tests it moved some heavy elements' by next to nothing, and Bi's in Bi₂Se₃ by over half.", "We haven't compared a gradient at Po with measurement, so the known error doesn't cover it.", "The remaining notes are on the crystal's structure and ground state.", "Nearly all the compounds of Po from which the hull is built are copies of like elements' compounds, so a missing competing phase is likelier than usual.", "Without spin–orbit coupling, the gap in r²SCAN+rVV10 of a compound of Pb, Bi or Po can be far wider than the real one, as it is in PbTe and Bi₂Te₃.", "With spin–orbit coupling a gap in r²SCAN+rVV10 is usually too narrow, so it needn't be nearer the real one than the gap without."], "structure": {"cell": {"a": 6.107, "c": 8.79}, "sites": [["Cs", "4i", 0, 0.5, 0.2679], ["Po", "1a", 0, 0, 0], ["Se", "1d", 0.5, 0.5, 0.5]], "relaxed_in": "r²SCAN+rVV10", "starting_structure": "a guess, made by putting other elements into another crystal's structure, with its cell estimated from like compounds, by learned potentials and a fit to DFT's volumes"}, "values": {"sites": {"Cs": {"Vzz_1e21_V_per_m2": 2.92, "asymmetry": 0.62, "Vzz_axis": "at right angles to c", "isotope": "133Cs", "quadrupole_coupling_size_MHz": 0.242, "highest_NQR_line_MHz": 0.05}, "Po": {"Vzz_1e21_V_per_m2": 4.08, "asymmetry": 0.0}, "Se": {"Vzz_1e21_V_per_m2": -0.93, "asymmetry": 0.0}}}, "ground_state": {"method": "r²SCAN+rVV10", "program": "dft", "energy_above_hull_meV_per_atom": 32, "magnetic_order": "none"}, "run_times": {"this_property": ["r²SCAN+rVV10 single point with electric field gradients (6 atoms, 108 k-points): 22 s on 4 vCPUs (Intel Xeon)."]}}